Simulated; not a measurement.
{"formula": "CdZnS2", "space_group": "I-42d", "property": "Raman spectrum", "method": {"name": "harmonic modes at Γ, from force constants, Born charges and Raman tensors by perturbation theory in r²SCAN, with Placzek's formula for a powder's areas at 532 nm and 300 K, off resonance", "program": "The DFT code, with our own scripts for the modes, their symmetries and their areas", "known_error": "In our tests on 40 insulators, half of 110 measured Raman lines were met within 1.4%, and nine in ten within 7%; the line of largest area was the one that is measured strongest in 8 of 10 crystals (whose spectra we took from memory), and no efficiency was set against a measured one."}, "notes": ["Strongest means of largest area. Widths aren't calculated, and a narrow line may stand taller.", "Only a few kinds of bond are examined in naming a mode's motion, so it may also stretch others.", "Stability away from Γ wasn't calculated.", "The remaining notes are on the crystal's structure and ground state.", "The gap in r²SCAN is typically 20 to 30% too narrow, by our tests."], "caution": "Some of these results are doubtful; see the notes after them.", "values": {"lines_allowed_by_symmetry": 13, "strongest_line_cm-1": 288, "strongest_line_percent_of_area": 37, "strongest_line_efficiency_1e-9_per_cm_per_sr": 100, "total_efficiency_1e-9_per_cm_per_sr": 280, "lines": [{"frequency_cm-1": 65, "symmetry": "E", "area_percent_of_strongest": 6, "kinetic_energy_and_motion": "Cd 75%"}, {"frequency_cm-1": 77, "symmetry": "B1", "area_percent_of_strongest": "<1", "kinetic_energy_and_motion": "Cd 72%, Zn 20%"}, {"frequency_cm-1": 80, "symmetry": "B2", "area_percent_of_strongest": 72, "kinetic_energy_and_motion": "Zn 47%, Cd 42%"}, {"frequency_cm-1": 101, "symmetry": "E", "area_percent_of_strongest": 12, "kinetic_energy_and_motion": "Zn 64%, Cd 23%"}, {"frequency_cm-1": 165, "symmetry": "E", "area_percent_of_strongest": 1, "kinetic_energy_and_motion": "Zn 62%, Cd 35%"}, {"frequency_cm-1": 183, "symmetry": "B1", "area_percent_of_strongest": "<1", "kinetic_energy_and_motion": "Zn 73%, Cd 25%"}, {"frequency_cm-1": 243, "symmetry": "B2", "area_percent_of_strongest": 15, "kinetic_energy_and_motion": "S 74%, Zn 15%"}, {"frequency_cm-1": 250, "symmetry": "E", "area_percent_of_strongest": 32, "kinetic_energy_and_motion": "S 72%, Zn 18%; stretches Zn–S"}, {"frequency_cm-1": 277, "symmetry": "E", "area_percent_of_strongest": 4, "kinetic_energy_and_motion": "S 85%"}, {"frequency_cm-1": 288, "symmetry": "A1", "area_percent_of_strongest": 100, "kinetic_energy_and_motion": "S 100%"}, {"frequency_cm-1": 303, "symmetry": "E", "area_percent_of_strongest": 8, "kinetic_energy_and_motion": "S 87%; stretches Zn–S"}, {"frequency_cm-1": 310, "symmetry": "B1", "area_percent_of_strongest": "<1", "kinetic_energy_and_motion": "S 90%; stretches Zn–S"}, {"frequency_cm-1": 316, "symmetry": "B2", "area_percent_of_strongest": 19, "kinetic_energy_and_motion": "S 87%; stretches Zn–S"}], "optical_modes_by_where_symmetry_allows_them": {"Raman": "A1 + 3B1", "Raman and infrared": "3B2 + 6E", "neither Raman nor infrared": "2A2"}, "mean_electronic_permittivity": 5.49}, "structure": {"cell": {"a": 5.661, "c": 11.116}, "sites": [["Cd", "4a", 0, 0, 0], ["Zn", "4b", 0, 0, 0.5], ["S", "8d", 0.2803, 0.25, 0.125]], "relaxed_in": "r²SCAN", "starting_structure": "a calculated one from the Alexandria database"}, "ground_state": {"method": "r²SCAN", "program": "dft", "energy_above_hull_meV_per_atom": 8, "magnetic_order": "none"}, "notes_on_the_results": {"notes": ["The line at 80 cm⁻¹ is 72% as strong as the strongest, so the calculation's error could make them change places.", "In the vibration at 288 cm⁻¹, with the largest move of an atom taken as 0.1 Å, the first-order changes of length include +0.05 Å for Zn–S (2.34 Å long) and −0.06 Å for Cd–S (2.54 Å long).", "With a least direct gap of only 1.98 eV in r²SCAN, the Raman strengths are rough, and in our test a gap of 1.2 eV gave ZnO the wrong strongest line. They grow fast as a gap narrows, so any error in the gap shows in them, and a laser of 2.33 eV that is near the real gap, or above it, gives other strengths, by resonance.", "Polar modes are given at their transverse frequencies, with only the Raman area that is scattered within about 15 cm⁻¹ of those. Their longitudinal and oblique waves scatter at other frequencies, up to 331 cm⁻¹, and are left out of the lines, the total and the shares."]}, "run_times": {"this_property": ["r²SCAN DFPT Γ-point phonons, permittivity and Born charges with their ground state (8 atoms, 75 k-points, further k-points of its own for the field's response): 26 s on 16 vCPUs (AMD EPYC).", "r²SCAN DFPT Raman tensors and χ⁽²⁾ with their ground state (8 atoms, 4×4×4 k-mesh, 7×7×7 k-mesh for the density and further k-points of its own for the field's response): 2.3 min on 16 vCPUs (AMD EPYC).", "Together these used 44 vCPU-minutes."]}}